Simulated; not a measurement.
{"formula": "Sr2Pd3In", "space_group": "R-3m", "property": "relaxed structure and formation energy", "method": {"name": "r²SCAN", "program": "dft", "known_error": "On alloys and other crystals with few anions or none in our tests, it missed measured formation enthalpies by 0.05 eV per atom and volumes by 1.5% on average. Its competing phases and elements may have used any of our builds. Put on one zero, their energies agreed within 0.13 meV per atom in nine of ten, but about one magnetic run in fifty ended in another state."}, "notes": ["A learned potential took the relaxation's first steps, and DFT finished it. No distortion of lower symmetry was looked for, except any that an order of spins or orbitals brings, so the crystal may be unstable against one.", "The hull is built from a list of measured and predicted phases of these elements, in the same method. Most of those were relaxed by a learned potential and then loosely by DFT, which in a few left the potential's cell as it was.", "In our tests the cohesive energies of 22 transition metals missed by 0.4 eV per atom on average, and a compound carries its elements' errors in proportion.", "The states at the Fermi level are averaged over about 0.1 eV.", "The formation energy is relative to fcc Sr (ferromagnetic in r²SCAN, unlike the real metal; the moments lower that metal by about 8 meV per Sr atom), fcc Pd (ferromagnetic in r²SCAN, unlike the real metal; the moments lower that metal by about 10 meV per Pd atom) and tetragonal In.", "Our list of phases has no other structure of this formula, so none was compared."], "values": {"formation_energy_eV_per_atom": -0.677, "energy_above_hull_meV_per_atom": 20, "cohesive_energy_eV_per_atom": 3.73, "band_gap_eV": 0.0, "states_at_fermi_level_per_eV_per_atom": 0.43, "unenhanced_sommerfeld_coefficient_mJ_per_K2_per_mol_of_atoms": 1.02, "density_g_per_cm3": 7.69, "volume_Å3_per_atom": 21.92, "magnetic_order": "none", "dimensions_of_bonding": 3, "is_polar": false, "nearest_neighbours_Å": {"Pd–In": 2.77, "Sr–Pd": 3.2}, "neighbours": {"Sr": "9 Pd (3 at 3.20 and 6 at 3.39 Å), 4 Sr (1 at 3.34 and 3 at 3.55 Å) and 3 In at 3.44 Å", "Pd": "2 In at 2.77 Å, 4 Pd at 2.95 Å and 6 Sr (2 at 3.20 and 4 at 3.39 Å) [icosahedron]", "In": "6 Pd at 2.77 Å and 6 Sr at 3.44 Å [icosahedron]"}, "lowest_mixture_of_other_formulas": [{"formula": "Sr2Pd2In", "space_group": "C2/c", "share_of_atoms": 0.5, "formation_energy_eV_per_atom": -0.71, "structure_is_from": "the Materials Project"}, {"formula": "SrPd2", "space_group": "Fd-3m", "share_of_atoms": 0.3, "formation_energy_eV_per_atom": -0.661, "structure_is_from": "the Materials Project"}, {"formula": "SrPd3In2", "space_group": "P6mm", "share_of_atoms": 0.2, "formation_energy_eV_per_atom": -0.719, "structure_is_from": "our own calculations"}], "energy_above_that_mixture_meV_per_atom": 20}, "structure": {"cell": {"a": 5.89, "c": 13.134}, "sites": [["Sr", "6c", 0, 0, 0.3727], ["Pd", "9d", 0.5, 0, 0.5], ["In", "3a", 0, 0, 0]], "relaxed_in": "r²SCAN", "before_relaxation": {"source": "a calculated one from the Alexandria database", "space_group": "R-3m", "cell": {"a": 5.932, "c": 13.24}, "sites": [["Sr", "6c", 0, 0, 0.3728], ["Pd", "9d", 0.5, 0, 0.5], ["In", "3a", 0, 0, 0]]}}, "notes_on_the_results": {"notes": ["The relaxed crystal is itself among the listed phases, one from Alexandria.", "No lower state came from starting with parallel spins."]}, "run_times": {"relaxation_and_ground_state": ["The learned potential PET-MAD, first guess at the structure, which DFT may not use (6 atoms): 10 s on 4 vCPUs (AMD EPYC).", "r²SCAN single point, 5 runs (6 atoms): from 4 s (7×7×7 k-mesh, light settings) to 10 s (9×9×9 k-mesh) on 4 vCPUs, summing to 36 s.", "r²SCAN relaxation (6 atoms, 7×7×7 k-mesh, 4 steps): 7 s on 16 vCPUs (AMD EPYC).", "r²SCAN single point with band energies (6 atoms, 7×7×7 k-mesh, bands at 189 k-points): 16 s on 4 vCPUs (Intel Xeon 6975P-C).", "Together these used 6.0 vCPU-minutes."]}}